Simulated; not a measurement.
{"title": "an adsorbed RuO₂F taking F from the terrace, and leaving as RuO₂F₂, on Ru(10-10) with 4 F on the cell's terrace", "sort": "a metal adatom's uptake of a ligand, and its desorption", "process": "chemical etching, by neutral molecules or atoms in a vacuum, with no ions, light or solvent", "equation": "*RuO₂F + *F → RuO₂F₂(g)", "notation": "A star marks an atom or group that is bound to the metal, and (g) one molecule in the gas. The adatom is written with every ligand that touches it, whether or not that also touches the terrace.", "surface": "Ru(10-10), with one Ru adatom as *RuO₂F, and 4 further F on the terrace in each cell (4.4 per nm²). A learned potential relaxed 240 arrangements, and DFT 3 of the lowest that have just those ligands on the adatom, a further F near it and a whole terrace. The lowest that kept those ligands and the terrace in DFT began the search for paths. But the energies count from a form that r²SCAN+rVV10 puts about 0.12 eV lower. It came from a later check, which compared the minima that DFT had already met with any new ones that a learned potential proposed and DFT relaxed, with the further F at any distance. Another may be lower still.", "series": [{"series": "A metal's adatom takes a ligand from the terrace and desorbs (the element that it takes: F; the atoms of that element that it already has: 1; its other ligands, which are O atoms: 2; the atoms of that element on the cell's terrace: 4)", "what_changes": "the metal and its face", "here": "Ru on Ru(10-10)"}, {"series": "A metal's adatom takes a ligand from the terrace and desorbs (the metal and its face: Ru on Ru(10-10); the atoms of that element that it already has: 1; its other ligands, which are O atoms: 2; the atoms of that element on the cell's terrace: 4)", "what_changes": "the element that it takes", "here": "F"}, {"series": "A metal's adatom takes a ligand from the terrace and desorbs (the metal and its face: Ru on Ru(10-10); the element that it takes: F; its other ligands, which are O atoms: 2; the atoms of that element on the cell's terrace: 4)", "what_changes": "the atoms of that element that it already has", "here": 1}, {"series": "A metal's adatom takes a ligand from the terrace and desorbs (the metal and its face: Ru on Ru(10-10); the element that it takes: F; the atoms of that element that it already has: 1; the atoms of that element on the cell's terrace: 4)", "what_changes": "its other ligands, which are O atoms", "here": 2}, {"series": "A metal's adatom takes a ligand from the terrace and desorbs (the metal and its face: Ru on Ru(10-10); the element that it takes: F; the atoms of that element that it already has: 1; its other ligands, which are O atoms: 2)", "what_changes": "the atoms of that element on the cell's terrace", "here": 4}], "method": {"slab": "The slab was cut from the bulk crystal, with 8 atomic layers. The lowest 4 are held at the bulk's places. For this record DFT relaxed all but the 32 held atoms of the slab's 72 (Ru₆₅O₂F₅), in a periodic cell of 10.79 by 10.07 Å at 122° (0.92 nm²) that is 22.5 Å high.", "dft": "Plane-wave PAW DFT, with a cutoff of 570 eV (around which the plane waves fade out), a 3×3 mesh of k-points centred on Γ, Gaussian smearing of 0.2 eV and a dipole correction. Each gas is one molecule in a box, at the same cutoff. Structures were converged on r²SCAN+rVV10's own forces, to 0.03 eV/Å unless a doubt says otherwise, by our optimiser, in which a learned potential only chooses the next point. Each energy is then a single point with a search for lower electronic states, magnetic ones included.", "search": "Paths were searched with the potential PET-MAD (PET-MAD-S 1.6, learned from r²SCAN without spin), with D3(BJ) added. From 2 choices of reacting atoms it relaxed 382 poses with the bonds half made, tried to climb from 14 of them to saddles, and drove the bonds from 40 other starts, and found 31 paths, repeats included. The choices were of these sorts: with F pulled along the terrace; with F pulled off the terrace. 7 of the lowest paths were then tried in DFT. Each saddle has a negative curvature in DFT, and was followed down on both sides. A lower path, or another reaction altogether, may exist. Beside those counts, a second search from 52 new starts, with another learned potential, offered DFT two further paths. The path from those searches leaves out a move of over 1 Å on the terrace. So a learned potential tried 254 hops, turns and uptakes, in search of a whole route, with any minima that the terrace's symmetry or an exchange of like atoms relates taken as one. DFT sized 3 routes, by a few steps of relaxation at new minima, and across the proposed modes of new saddles. The record gives the best that DFT then followed, with each saddle converged and followed down on both sides, and from intermediate 2 on it's the earlier path. Not every saddle's vibrations were calculated, and at those without, only a few directions were tested for a second negative curvature.", "zero_point_terms": "They are harmonic, from the vibrations of 9 atoms at and around the reacting bonds, with all the others held.", "warnings": "The optimiser's points go through the program's interface for dynamics, which can warn of a trajectory's energy whenever the search jumps to an unrelated structure. A real change of electronic state at a given structure shows against its single point, and is then listed as a doubt."}, "known_errors": ["This sort of step hasn't been checked against measurements. In a related check of 14 measured bonds of H, O, Cl and I atoms to metals, r²SCAN+rVV10 overbound by a mean 12% (28% in the four with a halogen), where RPBE erred by 5%.", "In 25 such steps whose site and path were searched again, from other seeds and harder, the barrier moved by a mean 0.09 eV (16%). It fell by 0.1 to 0.2 eV in four, and rose by 0.1 to 0.5 eV in six. ", "Energies are electronic ones, extrapolated to no smearing, with no zero-point, thermal or entropy terms and no spin–orbit coupling. They hold for this slab and coverage, and the slab's size wasn't varied for this case.", "The adatom stands for one that a step edge, an ion or earlier etching has supplied, and the cost of making it isn't included. Real metals often etch through a thicker reacted layer, or as dimers and trimers, which weren't calculated."], "doubts": ["Some of these results are doubtful; see the notes after them."], "reacting_bonds": {"mechanism_searched": "The adatom binds one more F, which may also stay bound to the terrace. The path ends at the adsorbed RuO₂F₂, if that has a minimum, and the desorption is then given only as an energy.", "bonds_to_form": ["Ru65–F69"], "bonds_free_to_break_or_stay": ["Ru57–F69"]}, "outcome": "Three saddles were found on the path. The step's largest rise is from intermediate 1 to the products apart. At the path's end the new ligand is on 1 terrace atom.", "values": [{"quantity": "barrier", "definition": "The energy of saddle 3 less that of intermediate 1. It's the path's largest rise from a minimum to a later saddle.", "eV": {"r²SCAN+rVV10": 0.2, "rev-vdW-DF2": 0.19, "RPBE": 0.18}, "agreement": "The slab's 2 methods with dispersion span 0.01 eV, or 5% of r²SCAN+rVV10's value.", "zero_point_term_to_add_eV": {"r²SCAN+rVV10": -0.02}}, {"quantity": "reverse barrier", "definition": "The energy of saddle 3 less that of the path's end. It's the largest such rise on the way back from the path's end, from a minimum that has the new bond, and before any clearly lower one that lacks it.", "eV": {"r²SCAN+rVV10": 0.16, "rev-vdW-DF2": 0.19, "RPBE": 0.11}, "agreement": "The slab's 2 methods with dispersion span 0.03 eV, or 19% of r²SCAN+rVV10's value.", "zero_point_term_to_add_eV": {"r²SCAN+rVV10": -0.03}}, {"quantity": "largest rise", "definition": "Each method's own largest rise from one state to a later one, between the reactants and the products, among the states that it calculated. In r²SCAN+rVV10 it's from intermediate 1 to the products apart.", "eV": {"r²SCAN+rVV10": 6.36, "rev-vdW-DF2": 5.62, "RPBE": 3.82}, "agreement": "The slab's 2 methods with dispersion span 0.74 eV, or 12% of r²SCAN+rVV10's value.", "zero_point_term_to_add_eV": {"r²SCAN+rVV10": 0.0}}, {"quantity": "reaction energy", "definition": "The energy of the products apart less that of the surface before the step. It's negative where the step releases energy. The surface after is the lowest of 3 relaxed forms.", "eV": {"r²SCAN+rVV10": 6.29, "rev-vdW-DF2": 5.6, "RPBE": 3.74}, "zero_point_term_to_add_eV": {"r²SCAN+rVV10": 0.0}}, {"quantity": "reaction energy before anything leaves"}, {"quantity": "desorption energy of what leaves", "definition": "The energy of the products apart less that of the path's end. It includes the surface's relaxation afterwards, and no barrier to it was searched for. The path's end may not be the adsorbed product's lowest form.", "eV": {"r²SCAN+rVV10": 6.33, "rev-vdW-DF2": 5.62, "RPBE": 3.75}, "zero_point_term_to_add_eV": {"r²SCAN+rVV10": -0.01}}, {"quantity": "reaction energy to the lowest adsorbed product found"}, {"quantity": "desorption energy from the lowest adsorbed product found", "definition": "The energy of the products apart less that of this adsorbed product. No barrier to it was searched for.", "eV": {"r²SCAN+rVV10": 6.5, "rev-vdW-DF2": 5.84, "RPBE": 3.98}, "agreement": "The slab's 2 methods with dispersion agree on the sign, and span 0.66 eV, or 10% of r²SCAN+rVV10's value. RPBE, without dispersion, has the same sign as r²SCAN+rVV10."}], "rate_constants": {"about": "log₁₀ of rates in s⁻¹ over one saddle at one site, by harmonic transition-state theory. Each takes its method's energies, and r²SCAN+rVV10's quantum vibrations of the atoms that the zero-point terms cover, with those under 50 cm⁻¹ raised to that. The spread is that of the methods with dispersion. It isn't the whole error, since tunnelling, other paths, anharmonic motion and the other atoms' entropy are left out. None is given where a barrier is too low for the theory, or from a molecule that the method binds by under 3kT. They haven't been checked against measurements, and aren't rates of growth or etching.", "tables": [{"of": "From intermediate 1 over saddle 3. The products lie above this saddle, so the whole step can be far slower.", "rates": [{"celsius": 25, "log10_per_second": {"r²SCAN+rVV10": 9.6, "rev-vdW-DF2": 9.7, "RPBE": 9.9}, "spread_in_decades": 0.1}, {"celsius": 250, "log10_per_second": {"r²SCAN+rVV10": 11.0, "rev-vdW-DF2": 11.1, "RPBE": 11.2}, "spread_in_decades": 0.1}, {"celsius": 600, "log10_per_second": {"r²SCAN+rVV10": 11.8, "rev-vdW-DF2": 11.8, "RPBE": 11.9}, "spread_in_decades": 0.0}]}, {"of": "Backwards from the path's end over saddle 3.", "rates": [{"celsius": 25, "log10_per_second": {"r²SCAN+rVV10": 10.6, "rev-vdW-DF2": 10.1, "RPBE": 11.5}, "spread_in_decades": 0.5}, {"celsius": 250, "log10_per_second": {"r²SCAN+rVV10": 11.7, "rev-vdW-DF2": 11.5, "RPBE": null}, "spread_in_decades": 0.2}, {"celsius": 600, "log10_per_second": {"r²SCAN+rVV10": 12.4, "rev-vdW-DF2": 12.2, "RPBE": null}, "spread_in_decades": 0.2}]}]}, "notes": ["In the surface after the step the other adsorbed F atoms are in the lowest arrangement that was relaxed for this record, so the energies to the gas include their rearranging.", "rev-vdW-DF2's values are less sure, since the program warned of saddle 3 (unconfirmed state).", "In rev-vdW-DF2 the atoms' moments differ much from r²SCAN+rVV10's in the surface before the step, the surface after the step, saddle 1, intermediate 1, saddle 2, saddle 3 and the path's end.", "RPBE's values are less sure, since the program warned of saddle 3 (unconfirmed state).", "In RPBE the atoms' moments differ much from r²SCAN+rVV10's in the surface before the step, the surface after the step, saddle 1, intermediate 1, saddle 2, saddle 3 and the path's end."], "states": {"about": "All of these are r²SCAN+rVV10's, unless a key names another method. An atom's number is its place in the cell, and a bonded neighbour is any atom within about 1.3 times the sum of the covalent radii, which at a saddle can be a mere contact. Energies count from the surface before the step, with any arriving gas far away. An imaginary wavenumber is from DFT's curvature along a direction that the optimiser's model gave, so its size is a lower limit. Atoms' moments are Hirshfeld's. Where a molecule has no bound empty level, its LUMO is a state of its box. A d band's centre is taken from 10 eV below the Fermi level to 5 eV above. The dipole is the whole cell's, and is positive where its positive end is on top.", "in_order": [{"state": "the surface before the step", "is": "a minimum", "energy_eV": 0.0, "lengths_Å": {"Ru65–F69": 4.55, "Ru57–F69": 2.07}, "bonded_neighbours_Å": {"Ru57": "F69 2.07, 8 Ru at 2.61 to 2.69", "Ru65": "O66 2.02, O67 2.04, F68 2.17, Ru55 2.52, Ru63 2.53, Ru49 2.56, Ru62 2.57", "F69": "Ru57 2.07, Ru59 2.10"}, "bader_charges_e": {"Ru57": 0.26, "Ru65": 0.83, "F69": -0.63}, "moments_muB": {"cell": -0.59, "Ru57": 0.57, "Ru65": -0.78, "F69": 0.01}, "work_function_eV": 6.04, "d_band_centres_from_the_fermi_level_eV": {"Ru57": -1.76, "Ru65": -1.64}, "cell's_moment_by_method_muB": {"r²SCAN+rVV10": 0.6, "rev-vdW-DF2": 0.0, "RPBE": 0.0}, "dipole_e_Å": -0.59}, {"state": "the path's start", "is": "a minimum", "energy_eV": 0.0, "lengths_Å": {"Ru65–F69": 4.55, "Ru57–F69": 2.07}}, {"state": "saddle 1", "is": "a saddle", "energy_eV": 0.02, "lengths_Å": {"Ru65–F69": 4.5, "Ru57–F69": 2.06}, "angles_deg": {"Ru57–F69–Ru65": 56}, "imaginary_wavenumber_per_cm": 101, "bonded_neighbours_Å": {"Ru57": "F69 2.06, 8 Ru at 2.61 to 2.72", "Ru65": "O66 2.01, O67 2.04, F68 2.17, Ru55 2.52, Ru63 2.53, Ru49 2.56, Ru62 2.57", "F69": "Ru57 2.06, Ru59 2.11"}, "bader_charges_e": {"Ru57": 0.27, "Ru65": 0.84, "F69": -0.63}, "moments_muB": {"cell": -2.85, "Ru57": 0.53, "Ru65": -0.81, "F69": 0.01}, "work_function_eV": 6.1, "dipole_e_Å": -0.62}, {"state": "intermediate 1", "is": "a minimum", "energy_eV": -0.08, "lengths_Å": {"Ru65–F69": 4.49, "Ru57–F69": 2.05}, "bonded_neighbours_Å": {"Ru57": "F69 2.05, 8 Ru at 2.60 to 2.72", "Ru65": "O66 2.01, O67 2.03, F68 2.17, Ru55 2.53, Ru63 2.54, Ru49 2.56, Ru62 2.57", "F69": "Ru57 2.05, Ru59 2.10"}, "bader_charges_e": {"Ru57": 0.26, "Ru65": 0.84, "F69": -0.62}, "moments_muB": {"cell": -4.4, "Ru57": 0.41, "Ru65": -0.81, "F69": 0.0}, "work_function_eV": 6.12, "dipole_e_Å": -0.63, "other_bonds_since_the_reactants": "Ru56–F72 parted"}, {"state": "saddle 2", "is": "a saddle", "energy_eV": 0.09, "lengths_Å": {"Ru65–F69": 4.1, "Ru57–F69": 1.91}, "angles_deg": {"Ru57–F69–Ru65": 66}, "imaginary_wavenumber_per_cm": 92, "bonded_neighbours_Å": {"Ru57": "F69 1.91, 8 Ru at 2.59 to 2.74", "Ru65": "O66 2.01, O67 2.03, F68 2.17, Ru55 2.52, Ru63 2.54, Ru49 2.57, Ru62 2.57", "F69": "Ru57 1.91"}, "bader_charges_e": {"Ru57": 0.36, "Ru65": 0.85, "F69": -0.6}, "moments_muB": {"cell": -4.63, "Ru57": 0.29, "Ru65": -0.82, "F69": 0.02}, "work_function_eV": 6.25, "dipole_e_Å": -0.69, "other_bonds_since_the_reactants": "Ru56–F72 and Ru59–F69 parted"}, {"state": "intermediate 2", "is": "a minimum", "energy_eV": 0.06, "lengths_Å": {"Ru65–F69": 3.88, "Ru57–F69": 1.89}, "other_bonds_since_the_reactants": "Ru56–F72 and Ru59–F69 parted"}, {"state": "saddle 3", "is": "a saddle", "energy_eV": 0.12, "lengths_Å": {"Ru65–F69": 2.44, "Ru57–F69": 2.02}, "angles_deg": {"Ru57–F69–Ru65": 108}, "imaginary_wavenumber_per_cm": 76, "bonded_neighbours_Å": {"Ru57": "F69 2.02, 8 Ru at 2.61 to 2.78", "Ru65": "O66 2.03, O67 2.03, F68 2.18, Ru49 2.56, Ru55 2.57, Ru63 2.58, Ru62 2.59", "F69": "Ru57 2.02"}, "bader_charges_e": {"Ru57": 0.28, "Ru65": 0.99, "F69": -0.65}, "moments_muB": {"cell": 1.29, "Ru57": 0.3, "Ru65": 0.95, "F69": 0.06}, "work_function_eV": 6.2, "dipole_e_Å": -0.67, "other_bonds_since_the_reactants": "Ru56–F72 and Ru59–F69 parted"}, {"state": "the path's end", "is": "a minimum", "energy_eV": -0.04, "lengths_Å": {"Ru65–F69": 2.05, "Ru57–F69": 2.2}, "bonded_neighbours_Å": {"Ru57": "F69 2.20, 8 Ru at 2.60 to 2.77", "Ru65": "F68 2.02, F69 2.05, O67 2.05, O66 2.05, Ru49 2.60, Ru63 2.61, Ru62 2.62, Ru55 2.63", "F69": "Ru65 2.05, Ru57 2.20"}, "bader_charges_e": {"Ru57": 0.19, "Ru65": 1.08, "F69": -0.65}, "moments_muB": {"cell": 1.31, "Ru57": 0.55, "Ru65": -0.02, "F69": 0.01}, "work_function_eV": 6.05, "dipole_e_Å": -0.59, "other_bonds_since_the_reactants": "Ru56–F72 and Ru59–F69 parted"}, {"state": "the surface after the step", "is": "a minimum", "bonded_neighbours_Å": {"Ru57": "F71 2.10, 8 Ru at 2.60 to 2.79"}, "bader_charges_e": {"Ru57": 0.23}, "moments_muB": {"cell": 0.0, "Ru57": -0.65}, "work_function_eV": 5.76, "cell's_moment_by_method_muB": {"r²SCAN+rVV10": 0.0, "rev-vdW-DF2": 0.0, "RPBE": 0.0}, "dipole_e_Å": -0.44}, {"state": "the leaving gas", "is": "a molecule of RuO₂F₂", "lengths_Å": {"Ru65–F69": 1.85}, "bonded_neighbours_Å": {"Ru65": "O67 1.66, O66 1.66, F69 1.85, F68 1.85", "F69": "Ru65 1.85"}, "bader_charges_e": {"Ru65": 2.23, "F69": -0.52}, "homo_lumo_gap_eV": {"r²SCAN+rVV10": 1.16}}]}, "structures": {"about": "Positions in Å of the reacting groups and the atoms that hold them, with the vacuum along +z. The minima and saddles are r²SCAN+rVV10's. The slab is periodic in its plane, so two bonded atoms may be printed a cell apart.", "the path's start": "Ru49 4.06 5.37 12.97; Ru55 1.36 5.29 12.94; Ru57 5.41 7.45 13.76; Ru59 8.07 7.41 13.78; Ru60 0.12 3.22 13.89; Ru61 0.06 7.35 13.82; Ru62 2.69 3.14 13.70; Ru63 2.71 7.44 13.77; Ru64 5.40 3.27 13.88; Ru65 2.65 5.30 15.11; O66 1.51 6.96 15.27; O67 3.84 3.64 15.21; F68 0.95 4.06 15.64; F69 6.70 7.34 15.38", "saddle 1": "Ru49 4.06 5.37 12.97; Ru55 1.36 5.29 12.94; Ru57 5.42 7.45 13.75; Ru59 8.04 7.44 13.80; Ru60 0.13 3.22 13.90; Ru61 0.09 7.37 13.82; Ru62 2.70 3.14 13.70; Ru63 2.70 7.44 13.77; Ru64 5.40 3.27 13.88; Ru65 2.65 5.29 15.10; O66 1.54 6.96 15.29; O67 3.84 3.64 15.21; F68 0.96 4.05 15.64; F69 6.66 7.33 15.39", "saddle 2": "Ru49 4.07 5.39 12.97; Ru55 1.35 5.28 12.94; Ru57 5.43 7.44 13.79; Ru59 8.10 7.44 13.75; Ru60 0.13 3.21 13.89; Ru61 0.06 7.39 13.88; Ru62 2.71 3.14 13.70; Ru63 2.69 7.45 13.76; Ru64 5.39 3.27 13.89; Ru65 2.65 5.29 15.11; O66 1.56 6.97 15.29; O67 3.83 3.64 15.23; F68 0.94 4.06 15.63; F69 6.04 7.56 15.59", "saddle 3": "Ru49 4.04 5.35 12.93; Ru55 1.36 5.28 12.94; Ru57 5.35 7.43 13.79; Ru59 8.14 7.45 13.73; Ru60 0.13 3.22 13.89; Ru61 -0.02 7.36 13.88; Ru62 2.71 3.15 13.71; Ru63 2.69 7.49 13.72; Ru64 5.40 3.30 13.88; Ru65 2.71 5.33 15.12; O66 1.55 6.99 15.24; O67 3.87 3.66 15.22; F68 0.98 4.11 15.61; F69 4.73 6.64 15.54", "the path's end": "Ru49 4.02 5.34 12.92; Ru55 1.37 5.28 12.93; Ru57 5.36 7.40 13.76; Ru59 8.13 7.45 13.73; Ru60 0.11 3.23 13.86; Ru61 -0.03 7.35 13.88; Ru62 2.71 3.15 13.73; Ru63 2.68 7.51 13.73; Ru64 5.41 3.29 13.88; Ru65 2.74 5.34 15.18; O66 1.57 7.02 15.25; O67 3.87 3.63 15.23; F68 1.05 4.30 15.55; F69 4.46 6.40 15.51"}, "notes_on_the_results": {"doubts": ["In r²SCAN+rVV10 this slab is slightly lower with weak magnetic moments, which are probably an artefact of the functional.", "The program warned of the electronic state or energy of the surface after the step (changed spin, unconfirmed state).", "The program warned of the electronic state or energy of intermediate 1 (changed order, changed spin, unconfirmed state).", "The program warned of the electronic state or energy of saddle 2 (changed spin, unconfirmed state).", "The program warned of the electronic state or energy of intermediate 2 (changed order, unconfirmed state).", "The program warned of the electronic state or energy of saddle 3 (changed order)."]}, "run_times": ["search for an adatom's site with the learned potential PET-MAD and D3(BJ), 2 runs (72 atoms): 785 to 867 s each on 16 vCPUs (AMD EPYC).", "r²SCAN+rVV10 relaxation, with the learned potential PET-MAD choosing the steps, 17 runs (67 to 72 atoms): 450 to 7,015 s each on 16 vCPUs (AMD EPYC, AMD EPYC 9755, Intel Xeon, Intel Xeon 6975P-C, Intel Xeon Platinum 8259CL).", "r²SCAN+rVV10 single point, with a search for lower electronic states, 21 runs (67 to 72 atoms): 2,554 to 8,108 s each on 16 vCPUs (AMD EPYC, AMD EPYC 9755, Intel Xeon, Intel Xeon 6975P-C, Intel Xeon Platinum 8488C).", "r²SCAN+rVV10 relaxations of a molecule in the DFT code, from several shapes and spins (5 atoms): 1,783 s on 8 vCPUs (Intel Xeon).", "starts for a second search with the learned potential PET-MAD and D3(BJ), 2 runs (72 atoms): 158 to 159 s each on 8 vCPUs (Intel Xeon).", "searches for saddles and their ends with a learned potential, and not DFT, 7 runs (72 atoms): 17 to 88 s each on one shared H100.", "single points on a second search's paths with the learned potential PET-MAD and D3(BJ), 2 runs (72 atoms): 284 to 547 s each on 4 vCPUs (Intel Xeon).", "search for the step's paths with the learned potential PET-MAD and D3(BJ), 2 runs (72 atoms): 951 to 1,658 s each on 16 vCPUs (AMD EPYC, Intel Xeon).", "r²SCAN+rVV10 search for saddles and their ends in the DFT code, with the learned potential PET-MAD choosing the steps, 2 runs (72 atoms): 19,649 to 30,435 s each on 16 vCPUs (AMD EPYC 9755, Intel Xeon).", "relaxations with the learned potential PET-MAD and D3(BJ) (67 atoms): 425 s on 8 vCPUs (Intel Xeon).", "r²SCAN+rVV10 relaxation of a molecule in the DFT code, with the learned potential PET-MAD choosing the steps, 2 runs (5 atoms): 22 to 30 s each on 8 vCPUs (AMD EPYC, AMD EPYC 9755).", "r²SCAN+rVV10 single point of a molecule in the DFT code, with a search for lower electronic states, 2 runs (5 atoms): 61 to 86 s each on 8 vCPUs (AMD EPYC, AMD EPYC 9755).", "rev-vdW-DF2 single point of a molecule in the DFT code, with a search for lower electronic states (5 atoms): 65 s on 8 vCPUs (AMD EPYC 9755).", "RPBE single point of a molecule in the DFT code, with a search for lower electronic states (5 atoms): 27 s on 8 vCPUs (AMD EPYC 9755).", "rev-vdW-DF2 single point, with a search for lower electronic states, 2 runs (72 atoms): 434 to 724 s each on 16 vCPUs (AMD EPYC 9755, Intel Xeon 6975P-C).", "RPBE single point, with a search for lower electronic states, 2 runs (72 atoms): 511 to 652 s each on 16 vCPUs (AMD EPYC 9755, Intel Xeon 6975P-C).", "rev-vdW-DF2 single points on 3 structures in the DFT code, with a search for lower electronic states, 2 runs (72 atoms): 1,754 to 2,030 s each on 16 vCPUs (AMD EPYC 9755, Intel Xeon 6975P-C).", "RPBE single points on 3 structures in the DFT code, with a search for lower electronic states, 2 runs (72 atoms): 2,089 to 3,020 s each on 16 vCPUs (AMD EPYC 9755, Intel Xeon Platinum 8488C).", "r²SCAN+rVV10 force constants by finite differences in the DFT code, 5 runs (67 to 72 atoms): 4,563 to 14,545 s each on 16 vCPUs (AMD EPYC 9755, Intel Xeon 6975P-C).", "r²SCAN+rVV10 force constants by finite differences in the DFT code (5 atoms): 164 s on 8 vCPUs (AMD EPYC 9755).", "relaxations with a learned potential, and not DFT (72 atoms): 1 s on one shared H100.", "r²SCAN+rVV10 rough relaxation of a proposed saddle across its mode in the DFT code, with the learned potential PET-MAD choosing the steps, 7 runs (72 atoms): 1,589 to 3,939 s each on 16 vCPUs (AMD EPYC 9755, Intel Xeon 6975P-C).", "r²SCAN+rVV10 rough relaxation of a proposed minimum in the DFT code, with the learned potential PET-MAD choosing the steps, 5 runs (72 atoms): 1,553 to 5,145 s each on 16 vCPUs (AMD EPYC 9755, Intel Xeon 6975P-C)."]}